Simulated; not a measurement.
{"formula": "Cs2Al2O(AsO4)2", "space_group": "P-1", "property": "relaxed structure and formation energy", "method": {"name": "r²SCAN", "program": "dft", "known_error": "On oxides and halides in our tests, it missed measured formation enthalpies by 0.07 eV per atom and volumes by 1% on average. Its competing phases and elements may have used any of our builds. Put on one zero, their energies agreed within 0.13 meV per atom in nine of ten, but about one magnetic run in fifty ended in another state."}, "notes": ["A learned potential took the relaxation's first steps, and DFT finished it. No distortion of lower symmetry was looked for, except any that an order of spins or orbitals brings, so the crystal may be unstable against one.", "The hull is built from a list of measured and predicted phases of these elements, in the same method. Most of those were relaxed by a learned potential and then loosely by DFT, which in a few left the potential's cell as it was.", "A label such as O1 counts that element's sites, in the structure's order.", "The formation energy is relative to bcc Cs, fcc Al, black As (not its usual form) and O₂ molecules.", "Our list of phases has no other structure of this formula, so none was compared.", "The gap in r²SCAN is typically 20 to 30% too narrow, by our tests."], "values": {"formation_energy_eV_per_atom": -2.252, "energy_above_hull_meV_per_atom": 0, "cohesive_energy_eV_per_atom": 4.91, "band_gap_eV": 4.79, "gap_is_direct": false, "least_direct_gap_eV": 4.84, "density_g_per_cm3": 3.83, "volume_Å3_per_atom": 17.74, "magnetic_order": "none", "dimensions_of_bonding": 3, "is_polar": false, "nearest_neighbours_Å": {"As–O": 1.64, "Al–O": 1.69, "Cs–O": 3.0}, "neighbours": {"Cs": "11 O at 3.00 to 3.85 Å and 1 Al at 3.76 Å [1 more O at 4.15 Å]", "Al": "4 O (1 at 1.69, 2 at 1.77 and 1 at 1.78 Å) [AlO₄ tetrahedron, angles 105 to 117°]", "As": "4 O (1 at 1.64, 2 at 1.70 and 1 at 1.71 Å) [AsO₄ tetrahedron, angles 105 to 113°]", "O1": "2 Al at 1.69 Å (180° apart) and 2 Cs at 3.65 Å", "O2 and O5": "1 As at 1.70 to 1.71 Å, 1 Al at 1.77 Å (As–O–Al 131°) and 2 Cs at 3.39 to 3.79 Å", "O3": "1 As at 1.70 Å, 1 Al at 1.78 Å (As–O–Al 131°) and 2 Cs at 3.24 and 3.29 Å", "O4": "1 As at 1.64 Å and 3 Cs (1 at 3.00, 1 at 3.13 and 1 at 3.27 Å)"}, "shortest_distances_of_other_pairs_Å": {"Al–Al": 3.39, "Cs–As": 3.76}, "lowest_mixture_of_other_formulas": [{"formula": "CsAlAs2O7", "space_group": "P-1", "share_of_atoms": 0.419, "formation_energy_eV_per_atom": -1.963, "structure_is_by_analogy": true}, {"formula": "Cs5As3O10", "space_group": "P2_12_12_1", "share_of_atoms": 0.343, "formation_energy_eV_per_atom": -1.785, "structure_is_by_analogy": true}, {"formula": "Al2O3", "space_group": "R-3c", "share_of_atoms": 0.238, "formation_energy_eV_per_atom": -3.308, "structure_is_from": "the Materials Project"}], "energy_above_that_mixture_meV_per_atom": -30}, "measured": ["Measured: volume 17.66 Å³/atom (295 K, diffraction)."], "structure": {"cell": {"a": 5.028, "b": 7.25, "c": 8.212, "alpha": 95.26, "beta": 107.07, "gamma": 108.25}, "sites": [["Cs", "2i", 0.2141, 0.801, 0.6538], ["Al", "2i", 0.1659, 0.2329, 0.9751], ["As", "2i", 0.375, 0.6481, 0.2253], ["O", "1a", 0, 0, 0], ["O", "2i", 0.0431, 0.6805, 0.1926], ["O", "2i", 0.2887, 0.3984, 0.1777], ["O", "2i", 0.4017, 0.2492, 0.5745], ["O", "2i", 0.5075, 0.7516, 0.0736]], "relaxed_in": "r²SCAN", "before_relaxation": {"source": "a calculated one from the Materials Cloud three-dimensional crystals database, as copied in the data set Massive Atomic Diversity", "space_group": "P-1", "cell": {"a": 5.024, "b": 7.287, "c": 8.181, "alpha": 95.55, "beta": 107.04, "gamma": 108.28}, "sites": [["Cs", "2i", 0.2114, 0.804, 0.6537], ["Al", "2i", 0.1689, 0.2335, 0.9772], ["As", "2i", 0.3737, 0.6505, 0.2271], ["O", "1a", 0, 0, 0], ["O", "2i", 0.031, 0.6782, 0.1947], ["O", "2i", 0.2908, 0.3965, 0.1842], ["O", "2i", 0.3959, 0.2376, 0.5685], ["O", "2i", 0.4986, 0.7532, 0.0675]]}}, "notes_on_the_results": {"notes": ["Through its 4 O, Al shares corners with 1 Al (Al–O–Al 180°) and 3 As. Through its 4 O, As shares corners with 3 Al. That count leaves out Cs.", "The relaxed crystal is itself among the listed phases, and the Materials Project or the COD lists a sample in its space group.", "No moments survive from a start with parallel spins.", "The band gap is indirect, from the zone-boundary point k = (−0.5, 0.5, 0.5) to Γ. The least direct gap lies at Γ. Here k is in the reciprocal axes of the conventional cell."]}, "run_times": {"relaxation_and_ground_state": ["r²SCAN single point, 2 runs (15 atoms): 8 s (45 k-points, spin-polarised) and 9 s (168 k-points) on 16 vCPUs (AMD EPYC).", "r²SCAN relaxation (15 atoms, 45 k-points, 6 steps): 9 s on 16 vCPUs (AMD EPYC).", "r²SCAN single point with band energies, 2 runs (15 atoms, 45 k-points): 9 s (bands at 51 k-points) and 10 s (bands at 145 k-points) on 16 vCPUs (AMD EPYC).", "Together these used 12 vCPU-minutes."]}}